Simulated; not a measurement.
{"formula": "In3HfF7", "space_group": "Cm", "property": "second-order optical susceptibility", "method": {"name": "r²SCAN perturbation theory to third order, for the electrons at low frequency with the ions held", "program": "The DFT code, with our own scripts for the figures over directions", "known_error": "In our tests on 17 crystals with gaps over 1.5 eV in r²SCAN, a main entry was typically 15% from the one measured with infrared light and at worst 3 times it, in NaNO₂, and small entries were far rougher."}, "notes": ["The response has local fields but no excitons, and keeps r²SCAN's own gap, which is about 2.8 eV on its k-mesh, though a mesh can miss the band edges.", "d is half of χ⁽²⁾, in Voigt's notation with x along a, y along b and z normal to both. Symmetry, and Kleinman's at low frequency, gives the entries that aren't listed, and all change sign in the inverted crystal.", "A powder's d is Kurtz and Perry's root mean square over orientations, which ignores phase matching. The largest d is a size, without its sign.", "The values leave out spin–orbit coupling.", "The remaining notes are on the crystal's structure and ground state.", "The gap of a halide in r²SCAN is typically 25 to 35% too narrow, by our tests."], "caution": "Some of these results are doubtful; see the notes after them.", "structure": {"cell": {"a": 8.403, "b": 8.125, "c": 7.126, "beta": 115.85}, "sites": [["In", "2a", 0, 0, 0], ["In", "4b", 0.0186, 0.2328, 0.5339], ["Hf", "2a", 0.5447, 0, 0.1023], ["F", "2a", 0.018, 0, 0.3307], ["F", "2a", 0.4137, 0, 0.2831], ["F", "2a", 0.6963, 0, 0.9519], ["F", "4b", 0.197, 0.3234, 0.3047], ["F", "4b", 0.3905, 0.1781, 0.9299]], "relaxed_in": "r²SCAN", "starting_structure": "a calculated one from the Alexandria database"}, "values": {"powder_d_pm_per_V": 5.78, "largest_d_with_pump_and_harmonic_polarised_alike_pm_per_V": 13.2, "light_polarised_for_that_d": "at θ = 19° from z and φ = 180° from x", "d_pm_per_V": {"d33": 11.1, "d13": -3.96, "d11": -2.17, "d12": -0.99, "d31": 0.8, "d32": -0.06}, "refractive_indices_for_light_polarised": {"at θ = 57° from z and φ = 0° from x": 1.75, "along b": 1.868, "at θ = 33° from z and φ = 180° from x": 1.93}, "miller_ratio_pm_per_V": 0.405}, "ground_state": {"method": "r²SCAN", "program": "dft", "energy_above_hull_meV_per_atom": 56, "magnetic_order": "none"}, "notes_on_the_results": {"notes": ["Miller's ratio is the powder's d over the cube of the mean linear susceptibility. The run bounds its own numerical error at 0.01 pm/V in an entry of d.", "A vibration at Γ is imaginary, at 50i cm⁻¹, so in r²SCAN the crystal would distort, unless zero-point motion or heat holds it. The values are for the structure as it stands.", "The remaining notes are on the crystal's structure and ground state.", "The crystal's relaxation moved far from the starting structure."]}, "run_times": {"this_property": ["r²SCAN DFPT Raman tensors and χ⁽²⁾ with their ground state (11 atoms, 3×3×3 k-mesh, 100-point k-mesh for the density and further k-points of its own for the field's response): 89 s on 16 vCPUs (AMD EPYC)."]}}